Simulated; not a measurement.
{"formula": "CuInSiS4", "space_group": "I-4", "property": "surface energy and band edges", "of": {"face": "(1 0 1)", "terminations": ["S, with Cu at 0.38 Å beneath it as cut", "S, with In at 0.52 Å beneath it as cut"]}, "method": {"name": "r²SCAN on a slab", "program": "dft"}, "notes": ["The cut breaks 3.2 Cu–S (2.30 Å) and 3.2 In–S (2.49 Å) bonds per nm², for the two new faces together.", "The slab's two sides differ, so its energy and stress are their means, and any pair of numbers is in the order of the terminations.", "The slab is bare and stoichiometric. A learned potential (PET-OMat) chose its cut.", "The remaining notes are on the crystal's structure and ground state.", "r²SCAN puts Cu's and Ag's filled d levels too high, so such a compound's gap is typically 0.6 to 1.1 eV too narrow, and can close."], "caution": "Some of these results are doubtful; see the notes after them.", "values": {"mean_surface_energy_J_per_m2": null, "ionisation_energy_eV": null, "electron_affinity_eV": null}, "structure": {"cell": {"a": 5.597, "c": 9.74}, "sites": [["Cu", "2a", 0, 0, 0], ["In", "2b", 0, 0, 0.5], ["Si", "2c", 0, 0.5, 0.25], ["S", "8g", 0.2167, 0.2547, 0.1375]], "relaxed_in": "r²SCAN", "starting_structure": "a calculated one, made by putting other elements into a structure from the Materials Project or the Crystallography Open Database and relaxing it with the learned potential PET-OMat", "slab": {"atoms": 35, "thickness_A": 24.3, "surface_cell": {"a": 5.6, "b": 6.28, "gamma": 116.5}}}, "ground_state": {"method": "r²SCAN", "program": "dft", "energy_above_hull_meV_per_atom": 0, "magnetic_order": "none"}, "notes_on_the_results": {"notes": ["As cut, the slab has an electric field inside, from a polar cut or from charge that passes between its sides, and it wasn't relaxed. Another termination of this face needn't have one. Such a field tilts a slab's levels, and makes its energy depend on its thickness. So its figures are unreliable, and none is given as a value."], "on_the_method": {"known_error": "None applies, since it gives no value."}}, "run_times": {"this_property": ["The learned potential PET-OMat, first guess at the structure, which DFT may not use (7 atoms): 11 s on 4 vCPUs (AMD EPYC).", "The learned potential PET-OMat, screening and relaxations of candidate slabs, 4 runs (at most 128 atoms): from 52 s (1 face) to 7.2 min (13 faces) on 16 vCPUs (AMD EPYC), summing to 11 min.", "r²SCAN single point, 14 runs: from 12 s (28 atoms, 16 k-points, cell with vacuum) to 5.4 min (84 atoms, 42 k-points, cell with vacuum) on 16 vCPUs (AMD EPYC), summing to 13 min.", "r²SCAN single point, 8 runs: from 8 s (7 atoms, 108 k-points) to 28 s (28 atoms, 4 k-points, cell with vacuum) on 4 vCPUs (AMD EPYC), summing to 2.4 min.", "r²SCAN relaxation in a fixed cell, 6 runs (cell with vacuum): from 21 s (28 atoms, 6 k-points, 6 steps) to 42 s (42 atoms, 9 k-points, 8 steps) on 16 vCPUs (AMD EPYC), summing to 2.9 min.", "r²SCAN single point with band energies, 3 runs (42 atoms, cell with vacuum): from 37 s (12 k-points, bands at 18 k-points) to 50 s (12 k-points, bands at 20 k-points) on 16 vCPUs (AMD EPYC), summing to 2.1 min.", "r²SCAN single point with band energies (7 atoms, 4×4×4 k-mesh, bands at 1 k-point): 8 s on 4 vCPUs (AMD EPYC).", "HSE06 single point with band energies (7 atoms, 4×4×4 k-mesh, bands at 1 k-point): 17 s on 16 vCPUs (AMD EPYC).", "HSE06 single point, 3 runs (28 atoms, cell with vacuum): from 27 s (4 k-points) to 63 s (6 k-points) on 16 vCPUs (AMD EPYC), summing to 2.0 min.", "Together these used 8.3 vCPU-hours.", "These runs were for 5 cuts of its faces together."]}}